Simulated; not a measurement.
{"formula": "LaMnFeC2", "space_group": "I-4m2", "property": "Bader charges", "method": {"name": "r²SCAN, with Bader's analysis of the density", "program": "our DFT code", "known_error": "In our tests on over 100 crystals, our DFT code's and VASP's mean charges of an element differed by 0.01 e in the median, and by about 0.3 e at most, in perchlorates, where our DFT code's match a calculation with all the electrons."}, "notes": ["A Bader charge is not an oxidation state: in a salt it's usually smaller, and in an alloy it also counts how the atoms share the space.", "Our own script averages the atoms' charges, and gives any maximum of the density on a bond between two like atoms of a non-metal or metalloid to those atoms.", "Electrons between the atoms, as in an electride, count as an atom's unless the density has a maximum there.", "The remaining notes are on the crystal's structure and ground state.", "r²SCAN puts the magnetic metals Cr, Fe and Co too low in energy beside many of their compounds, so one that has been made can seem unstable, most of all where that element is among its competing phases.", "r²SCAN can give a metal moments that are too large, or that the real one lacks, and can choose the wrong order."], "structure": {"cell": {"a": 3.391, "c": 10.97}, "sites": [["La", "2a", 0, 0, 0], ["Mn", "2c", 0, 0.5, 0.25], ["Fe", "2d", 0, 0.5, 0.75], ["C", "4e", 0, 0, 0.344]], "relaxed_in": "r²SCAN", "starting_structure": "a calculated one from the Alexandria database"}, "values": {"mean_charges_e": {"La": 1.5, "Mn": 0.85, "Fe": 0.53, "C": -1.44}, "mean_basin_volumes_Å3": {"La": 19.8, "Mn": 9.1, "Fe": 9.6, "C": 12.3}}, "ground_state": {"method": "r²SCAN", "program": "our DFT code", "energy_above_hull_meV_per_atom": 101, "magnetic_order": "ferromagnetic"}, "run_times": {"this_property": ["Our DFT code, r²SCAN single point with Bader charges (5 atoms, 1,728 k-points, spin-polarised): 74 s on 4 vCPUs (AMD EPYC)."]}}